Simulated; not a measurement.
{"formula": "Ti5Co2", "space_group": "C2/c", "property": "Bader charges", "method": {"name": "r²SCAN, with Bader's analysis of the density", "program": "our DFT code", "known_error": "In our tests on over 100 crystals, our DFT code's and VASP's mean charges of an element differed by 0.01 e in the median, and by about 0.3 e at most, in perchlorates, where our DFT code's match a calculation with all the electrons."}, "notes": ["Sites are numbered by element in the order of the structure's list, and are given only where an element's atoms differ by 0.05 e or more.", "A Bader charge is not an oxidation state: in a salt it's usually smaller, and in an alloy it also counts how the atoms share the space.", "Our own script averages the atoms' charges, and gives any maximum of the density on a bond between two like atoms of a non-metal or metalloid to those atoms.", "Electrons between the atoms, as in an electride, count as an atom's unless the density has a maximum there.", "The remaining notes are on the crystal's structure and ground state.", "r²SCAN puts the magnetic metals Cr, Fe and Co too low in energy beside many of their compounds, so one that has been made can seem unstable, most of all where that element is among its competing phases."], "structure": {"cell": {"a": 13.648, "b": 5.577, "c": 5.618, "beta": 92.93}, "sites": [["Ti", "4e", 0, 0.0338, 0.25], ["Ti", "8f", 0.0916, 0.3703, 0.9574], ["Ti", "8f", 0.2242, 0.0522, 0.2804], ["Co", "8f", 0.1131, 0.2272, 0.5329]], "relaxed_in": "r²SCAN", "starting_structure": "a calculated one from the Alexandria database"}, "values": {"mean_charges_e": {"Ti": 0.96, "Co": -2.41}, "charges_of_unlike_sites_e": {"Ti1": 1.04, "Ti2": 1.02, "Ti3": 0.87}, "mean_basin_volumes_Å3": {"Ti": 12.5, "Co": 22.0}}, "ground_state": {"method": "r²SCAN", "program": "our DFT code", "energy_above_hull_meV_per_atom": 108, "magnetic_order": "none"}, "run_times": {"this_property": ["Our DFT code, r²SCAN single point with Bader charges (14 atoms, 420 k-points): 39 s on 16 vCPUs (Intel Xeon)."]}}